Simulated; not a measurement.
{"formula": "Y4Mg3Rh", "space_group": "P4/mmm", "property": "Bader charges", "method": {"name": "r²SCAN, with Bader's analysis of the density", "program": "our DFT code", "known_error": "In our tests on over 100 crystals, our DFT code's and VASP's mean charges of an element differed by 0.01 e in the median, and by about 0.3 e at most, in perchlorates, where our DFT code's match a calculation with all the electrons."}, "notes": ["Sites are numbered by element in the order of the structure's list, and are given only where an element's atoms differ by 0.05 e or more.", "A Bader charge is not an oxidation state: in a salt it's usually smaller, and in an alloy it also counts how the atoms share the space.", "Our own script averages the atoms' charges, and gives any maximum of the density on a bond between two like atoms of a non-metal or metalloid to those atoms.", "Electrons between the atoms, as in an electride, count as an atom's unless the density has a maximum there."], "caution": "The crystal's structure or ground state is in some doubt; see the notes after the results.", "structure": {"cell": {"a": 3.617, "c": 15.599}, "sites": [["Y", "2g", 0, 0, 0.131], ["Y", "2g", 0, 0, 0.3981], ["Mg", "1c", 0.5, 0.5, 0], ["Mg", "2h", 0.5, 0.5, 0.2612], ["Rh", "1d", 0.5, 0.5, 0.5]], "relaxed_in": "r²SCAN", "starting_structure": "a calculated one from the Alexandria database"}, "values": {"mean_charges_e": {"Y": 1.15, "Mg": -0.74, "Rh": -2.37}, "charges_of_unlike_sites_e": {"Y1": 0.9, "Y2": 1.4, "Mg1": -0.85, "Mg2": -0.68}, "mean_basin_volumes_Å3": {"Y": 21.2, "Mg": 28.6, "Rh": 33.6}}, "ground_state": {"method": "r²SCAN", "program": "our DFT code", "energy_above_hull_meV_per_atom": 34, "magnetic_order": "antiferromagnetic", "kind_of_order_is_decided_in_this_method": false}, "notes_on_the_results": {"notes": ["The remaining notes are on the crystal's structure and ground state.", "The magnetic order is undecided, since the lowest states are too close to rank with confidence. DFT often gives a metal weak moments that the real one lacks, so this one's may not be real."]}, "run_times": {"this_property": ["Our DFT code, r²SCAN single point with Bader charges (16 atoms, 242 k-points, spin-polarised): 38 s on 16 vCPUs (AMD EPYC)."]}}